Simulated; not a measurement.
{"formula": "TmIn3", "space_group": "Pm-3m", "property": "relaxed structure and ground state", "method": {"name": "rVV10", "program": "VASP 6.6.1", "in_general": "The crystal is relaxed with density functional theory in VASP, a plane-wave PAW code, using rVV10, a nonlocal van der Waals functional, with spin. DFT starts from a learned potential's guess (PET-MAD or PET-OMat) where that lies near the starting structure, and from the starting structure too where the guess goes far. A few collinear magnetic orders are tried wherever a moment survives, and the relaxation keeps the starting symmetry unless such an order lowers it. All this is at 0 K, for perfectly ordered crystals, without zero-point energy, spin–orbit coupling or a Hubbard U. VASP gives the energies, forces and stresses, and our own optimiser moves the atoms and the cell, with the stress corrected for the finite cutoff.", "caveats": ["Holding 4f in the core can leave false steps in formation energy against La and Lu, which keep it in the valence. We haven't measured them in rVV10. A frozen 4f shell overstates the lanthanides' contraction. In our r²SCAN tests against measured cells, insulators' volumes were typically 2% too large with Pr or Nd and 1 to 2% too small with Dy to Tm, against 0.5% too large with Y, La or Lu.", "Our PAW files hold the 4f electrons of Tm in the core, as those of a trivalent ion, so its 4f moments and levels are left out unless a method treats that shell by name."]}, "notes": ["Tm is calculated as trivalent, with its 4f electrons held in the core, so their moment and levels are left out.", "Holding 4f in the core can leave false steps in formation energy against La and Lu, which keep it in the valence. We haven't measured them in rVV10. A frozen 4f shell overstates the lanthanides' contraction. In our r²SCAN tests against measured cells, insulators' volumes were typically 2% too large with Pr or Nd and 1 to 2% too small with Dy to Tm, against 0.5% too large with Y, La or Lu."], "values": {"volume_Å3_per_atom": 25.18, "density_g_per_cm3": 8.47, "formation_energy_eV_per_atom": -0.331, "band_gap_eV": 0.0, "magnetic_order_without_4f_moments": "none"}, "structure": {"cell": {"a": 4.652}, "sites": [["Tm", "1a", 0, 0, 0], ["In", "3c", 0, 0.5, 0.5]], "relaxed_in": "rVV10", "starting_structure": "a measured one from the Crystallography Open Database", "before_relaxation": {"space_group": "Pm-3m", "cell": {"a": 4.549}, "sites": [["Tm", "1a", 0, 0, 0], ["In", "3c", 0, 0.5, 0.5]]}}, "measured": ["Measured at an unlisted temperature: a = 4.549 Å (Yatsenko et al., Journal of the Less-Common Metals 90, 95, 1983; COD 1539395). The relaxed volume is 7.0% larger."], "notes_on_the_results": {"notes": ["Relaxed TmIn₃: space group Pm-3m, 4 atoms in the primitive cell, 25.18 Å³ per atom, 8.47 g/cm³", "Neighbours: Tm has 12 In at 3.29 Å [cuboctahedron]. In has 4 Tm at 3.29 Å and 8 In at 3.29 Å [cuboctahedron].", "Formation energy: −0.331 eV per atom, from hcp Tm (space group P6_3/mmc) and fcc In (space group Fm-3m, not its usual form).", "Magnetism: no moments survive from a start with parallel spins. Tm's 4f moment is left out, since its 4f electrons are held in the core.", "Band gap (rVV10): none, so it is a metal. The density of states at the Fermi level, averaged over about 0.1 eV, is 0.48 per eV per atom."]}, "run_times": {"this_calculation": ["VASP, rVV10 single point (4 atoms, 54 k-points, spin-polarised, light settings): 35 s on 16 vCPUs (AMD EPYC).", "The learned potential PET-OMat, finite-difference Hessian to precondition DFT's relaxation, 2 runs (4 atoms): 10 s each on 4 vCPUs (AMD EPYC).", "VASP, rVV10 relaxation, 2 runs (4 atoms, 3 steps): 57 s (256 k-points) and 2.0 min (1,024 k-points) on 16 vCPUs (AMD EPYC).", "VASP, rVV10 single point with band energies (4 atoms, 500 k-points, bands at 55 k-points): 41 s on 16 vCPUs (AMD EPYC).", "Together these used 68 vCPU-minutes."]}}